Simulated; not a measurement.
{"what": "Modifying a surface, as before an etch: added HCl, on hydroxylated anatase TiO₂(001), with 4.7 terminal OH per nm²", "coverage": "1 HCl molecule in the cell, which is 0.8 per nm², or 1/9 for each (1×1) cell of the unreconstructed face", "series": "The coverage changes, through 1, 2, 4, 6 and 8 in the cell.", "method": "Plane-wave PAW DFT in our DFT code, with a smooth cutoff centred on 570 eV, a Γ-centred 2×2 mesh, a dipole correction, and Gaussian smearing of 0.02 eV, extrapolated to zero. Slabs and gases were relaxed in r²SCAN+rVV10. RPBE, rev-vdW-DF2 and HSE06 are single points on the r²SCAN+rVV10 structures and lattice, and of those only rev-vdW-DF2 has dispersion. The cell keeps the untreated lattice, so a modified layer can be strained. Energies have no zero-point, thermal or spin–orbit terms, and none is a barrier. Each slab's energy had a search for lower electronic states, spin-polarised ones included (a lighter one in HSE06). Each gas is the lowest of a few shapes, in each functional's own lowest spin, which needn't be the measured ground state.", "starting_surface": "Ti₃₆H₁₂O₇₈, over 128.3 Å². The slab was cut from the bulk crystal, with 4 trilayers, of which the lowest 2 are held. Split water has opened every third row of its Ti–O–Ti bridges, at places that were sought with the learned potential PET-MAD and ranked in r²SCAN+rVV10. Its back has the same ending, which is held too. The spacing of the opened rows is this cell's, and the slab leaves out the real clean face's reconstruction. One OH in six gives no hydrogen bond.", "search": "Basin hopping with short anneals, on the learned potentials PET-MAD-XS and PET-MAD-S (1.6), which have no spin, tried 3,930 structures, with the added atoms on the surface, in its bonds and beneath it. The lowest structures with other added elements were also tried here, first on a learned potential. The surface's own atoms could move, but none was added or lost. A structure didn't count if a molecule had come off (but for a hydride that hydrogen bonds hold), if two like added atoms had bonded, if one lay among the held atoms, or if it stood over 6 Å above the starting top. DFT calculated 16 of them and relaxed 13, with PET-MAD-S choosing the optimiser's steps. The lowest in this cell needn't be the real surface's form, nor one that it can reach.", "known_errors": "This surface's values haven't been checked against measurements. On elemental metals, r²SCAN+rVV10 overbound 14 measured adatoms by a mean 12% of their bonds (0.41 eV), and RPBE erred by 5%. Against nine measured enthalpies of reactions among main-group gases, the bare electronic energies were off by a mean 2% (0.16 eV) in r²SCAN+rVV10, 8% in RPBE, 5% in rev-vdW-DF2 and 2% in HSE06. Against four of tungsten's fluorides, which also lack spin–orbit coupling, r²SCAN+rVV10 overbound by a mean 7% (0.9 eV). Removal energies haven't been checked against measurements, and aren't etch rates. They can jump by several eV between coverages, with how well the hole heals. Of about 1,600 whose remaining atoms another calculation also reached, a fifth were over 10% lower with the rest in its lowest known form. RPBE's removal energies can be far below the others'. In one test each on Si, TiN and HfO₂, relaxing the slabs in RPBE at its own volume raised them by 1, 5 and 19% (up to 0.65 eV), which closed under a fifth of that difference. A second search, twice as hard and from another seed, ended over 0.05 eV a cell above or below the first in 3 of 78 plain overlayers, and in 33 of 76 rebuilt layers. Those 33 differed by a median 3% of the mean reaction energy (0.04 eV), and four by over 10%. On the same structures and one k-point, VASP differed from our DFT code by a mean 0.7% in both 173 reaction energies (0.01 eV) and 100 removal energies (0.03 eV). Lower structures can still have been missed. A rebuilt layer's shift of levels depends on the structure that its search ended in, which all the methods share. In 76 such layers a second search moved it by a mean 22% (0.24 eV) in r²SCAN+rVV10, and by up to 2 eV, with a change of sign. It moved 78 plain overlayers' shifts by a mean 4%, and seven of those by 0.05 to 0.5 eV.", "lowest_structure_in_r²SCAN+rVV10": "Back bonds broken in the cell: 1. Added atoms that lie beneath a neighbour, other than H on N, O or a halogen: 0. Still whole: 0 of the 1 HCl. Formed, and still on the surface: 1 H₂O (1 bonded to an atom of the surface).", "reaction_energies_eV (negative is downhill)": [{"reaction": "HCl(g) → HCl(surface, split or whole)", "mean_from_the_starting_surface": {"r²SCAN+rVV10": -1.06, "RPBE": -0.31, "rev-vdW-DF2": -0.86, "HSE06": -0.64}, "methods_on_its_sign": "they agree"}], "taking_off_an_atom": {"about": "The energy to take one atom of the surface into the gas, alone or with ligands from within 5 Å. PET-MAD-S ranked up to 12 unlike atoms that have enough within that reach, mostly with only their own and the nearest others, and DFT relaxed what the easiest of those left behind. That had no further search, so each value is an upper bound on its reaction's energy in this cell. A lone atom was taken from a modified site. Bonds and moves are net changes, since a like atom can drop into the hole. Only these products were tried.", "from_this_surface": [{"leaves_as": "H₂O(g)", "its_unpaired_electrons_in_r²SCAN+rVV10": 0, "energy_eV": {"r²SCAN+rVV10": 0.97, "RPBE": 0.16, "rev-vdW-DF2": 0.78, "HSE06": 0.55}, "methods_on_the_sign": "they agree", "bonds_cut": {"Ti–O": 1}, "its_ligands": "It had 2 of its 2 ligands already.", "atoms_tried": 12, "largest_move_of_the_rest_Å": 1.24}]}, "the_modified_layer": {"about": "All in r²SCAN+rVV10, as means over each group. For the surface's own atoms, two numbers are the values before and after the modification. Bonds are judged by distance. A back bond joins two of the starting surface's atoms, other than H and terminal groups, and counts as broken once it's 25% longer or another atom has gone into it. ICOHP (more negative for a stronger covalent bond, and not a bond energy) and the bond order ICOBI come from our DFT code's own, still provisional projection, and compare only between bonds of the same elements. Bader's charges are left out where their basins are in doubt. Löwdin's depend on the projection, and show only trends.", "added_atoms": [{"atoms": "1 Cl, bonded to 1 Ti", "height_over_those_Å": 2.36, "Bader_charge_e": -0.69, "Löwdin_charge_e": -0.46, "Cl–Ti": {"length_Å": 2.413, "ICOHP_eV": -3.12, "ICOBI": 0.56}}, {"atoms": "1 H, bonded to 1 O", "height_over_those_Å": 0.77, "Bader_charge_e": 0.6, "Löwdin_charge_e": 0.41, "H–O": {"length_Å": 0.966, "ICOHP_eV": -9.38, "ICOBI": 0.78}}], "lowest_and_highest_added_atom_over_the_starting_top_Å": [-0.75, 0.06], "mean_distance_to_the_nearest_like_added_atom_Å": {"H": 11.33, "Cl": 11.33}, "the_surface's_atoms": [{"atoms": "1 O, bonded to 1 H of the added atoms", "rise_Å": 0.13, "Bader_charge_e": [-1.09, -1.21], "change_of_Löwdin_charge_e": -0.1, "back_bonds_an_atom": {"before": 2.0, "kept": 1.0, "broken": 1.0}, "kept_back_bonds": {"to": "Ti", "length_Å": [1.799, 1.872], "ICOHP_eV": [-6.38, -5.33], "ICOBI": [1.012, 0.86]}}, {"atoms": "1 Ti, bonded to 1 Cl of the added atoms", "rise_Å": -0.03, "Bader_charge_e": [2.31, 2.28], "change_of_Löwdin_charge_e": -0.06, "back_bonds_an_atom": {"before": 4.0, "kept": 3.0, "broken": 1.0}, "kept_back_bonds": {"to": "O", "length_Å": [1.977, 1.968], "ICOHP_eV": [-3.85, -3.95], "ICOBI": [0.554, 0.586]}}], "broken_back_bonds_in_the_cell": 1}, "levels_eV": {"about": "The edges are the highest filled and lowest empty levels on the mesh, from the vacuum over the top face. The whole slab's are often states of its untreated back. They are a thin slab's, which may be surface states, and aren't the bulk's ionisation energy or electron affinity.", "edges": {"r²SCAN+rVV10": {"before": {"whole_slab": [-7.97, -5.15]}, "after": {"whole_slab": [-7.6, -4.9]}}, "HSE06": {"before": {"whole_slab": [-8.77, -4.8]}, "after": {"whole_slab": [-8.32, -4.53]}}}, "rise_of_the_vacuum_level_over_the_held_atoms'_potential": {"r²SCAN+rVV10": -0.25, "RPBE": -0.22, "rev-vdW-DF2": -0.24, "HSE06": -0.28}}, "other_structures": {"others_that_r²SCAN+rVV10_relaxed_to_within_0.01_to_0.2_eV_a_cell": 5, "some_with_other_sites_or_bonds (which needn't be the next lowest)": [{"r²SCAN+rVV10_energy_above_this_one_eV_a_cell": 0.14, "added_atoms": "1 Cl bonded to 1 Ti; 1 H bonded to 1 O. Broken bonds of the surface's own: 0."}]}, "structure": {"about": "Relaxed in r²SCAN+rVV10, in Cartesian Å, and without its 90 deepest atoms.", "cell": [[11.325, 0.0, 0.0], [0.0, 11.325, 0.0], [0.0, 0.0, 31.0]], "added": ["Cl 10.84 5.37 13.85", "H 10.76 7.74 13.04"], "others": ["H 10.81 1.58 14.16", "H 11.03 3.10 13.75", "O 11.19 2.17 13.50", "H 8.56 5.10 13.44", "H 5.03 2.46 13.23", "H 3.77 4.04 13.06", "O 3.71 5.03 12.99", "H 7.43 3.47 12.99", "O 7.70 5.00 12.99", "O 4.10 2.48 12.94", "O 7.31 2.47 12.93", "O 11.30 7.93 12.27", "O 7.58 11.06 12.15", "O 3.77 7.76 12.13", "O 3.74 11.05 12.12", "O 7.61 7.76 12.08", "O 11.32 11.26 12.00", "Ti 3.75 6.04 11.56", "Ti 7.53 1.42 11.51", "Ti 7.55 6.07 11.49", "O 0.05 3.68 11.49", "Ti 3.78 1.39 11.49", "Ti 11.32 5.40 11.48", "Ti 11.32 1.73 11.42", "Ti 0.01 9.57 11.36", "Ti 3.77 9.39 11.35", "Ti 7.56 9.43 11.33", "O 5.68 5.80 11.11", "O 1.83 5.82 11.09", "O 1.92 1.74 11.09", "O 9.42 1.74 11.06", "O 9.45 5.79 11.06", "O 1.88 9.42 10.99", "O 5.65 1.49 10.99", "O 5.67 9.43 10.99", "O 9.44 9.48 10.98"]}, "run_times": ["r²SCAN+rVV10 relaxation of the starting surface in our DFT code, with other functionals' single points (126 atoms): 705 s on 16 vCPUs (AMD EPYC).", "r²SCAN+rVV10 relaxations of a gas in our DFT code, with other functionals' single points, 2 runs (2 to 3 atoms): 291 to 800 s each on 8 vCPUs (AMD EPYC).", "r²SCAN+rVV10 relaxations with the treatment undone, in our DFT code (126 atoms): 147 s on 16 vCPUs (AMD EPYC).", "HSE06 single points in our DFT code, from r²SCAN+rVV10's states (126 atoms): 58 s on one H100.", "basin hopping on the learned potentials PET-MAD-XS and PET-MAD-S (1.6), 2 runs (128 atoms): 1,651 to 2,686 s each on 16 vCPUs (AMD EPYC).", "r²SCAN+rVV10 relaxations of a coverage's candidates in our DFT code, with other functionals' single points (128 atoms): 3,767 s on 16 vCPUs (AMD EPYC).", "relaxations with a learned potential, and not DFT (128 atoms): 2 s on one shared H100.", "r²SCAN+rVV10 relaxations of the surfaces that products leave behind, in our DFT code, with other functionals' single points (125 atoms): 682 s on 16 vCPUs (AMD EPYC).", "HSE06 single points in our DFT code, from r²SCAN+rVV10's states (128 atoms): 81 s on one H200."]}